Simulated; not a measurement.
{"formula": "Cs8H5F3", "space_group": "R-3m", "property": "spin–orbit splittings at the band edges", "method": {"name": "r²SCAN with spin–orbit coupling", "program": "dft", "known_error": "In our tests on 11 semiconductors with no atom heavier than tellurium, r²SCAN's split-off energies were typically 5% under the measured ones (in Carrier and Wei, arXiv:cond-mat/0403409), while its gaps are usually too narrow, and its spin splittings have had only one test against measurement (Sakano et al., arXiv:1205.3005)."}, "notes": ["The bands, and so the gap, were made self-consistent with spin–orbit coupling, with no atom moved.", "The crystal has an inversion, which with time reversal keeps every level twofold, so no band's spins are split.", "The remaining notes are on the crystal's structure and ground state.", "The gap in r²SCAN+rVV10 is typically 20 to 30% too narrow, by our tests."], "values": {"r²SCAN_gap_without_the_coupling_eV": 2.95, "r²SCAN_gap_with_the_coupling_eV": 2.95, "valence_top_at": "Γ", "conduction_bottom_at": "Γ", "valence_spin_splitting_meV": 0, "valence_spin_splitting_coefficient_α_eV_Å": 0, "conduction_spin_splitting_meV": 0, "conduction_spin_splitting_coefficient_α_eV_Å": 0}, "structure": {"cell": {"a": 8.669, "c": 21.319}, "sites": [["Cs", "6c", 0, 0, 0.2544], ["Cs", "18h", 0.163, 0.837, 0.5869], ["H", "3a", 0, 0, 0], ["H", "3b", 0, 0, 0.5], ["H", "9d", 0.5, 0, 0.5], ["F", "9e", 0.5, 0, 0]], "relaxed_in": "r²SCAN+rVV10", "starting_structure": "a calculated one from the Alexandria database"}, "ground_state": {"method": "r²SCAN+rVV10", "program": "dft", "energy_above_hull_meV_per_atom": 8, "magnetic_order": "none"}, "notes_on_the_results": {"notes": ["Without the coupling, neither edge is a threefold level that lies clear of the other bands, so no split-off energy is given."]}, "run_times": {"this_property": ["r²SCAN single point, 2 runs (16 atoms): 8 s (3×3×3 k-mesh) and 15 s (108 k-points) on 4 vCPUs (Intel Xeon).", "r²SCAN single point with band energies (16 atoms, 3×3×3 k-mesh, bands at 35 k-points): 5 s on 16 vCPUs (AMD EPYC).", "r²SCAN single point with band energies (16 atoms, 3×3×3 k-mesh, bands at 3 k-points): 9 s on 4 vCPUs (Intel Xeon).", "r²SCAN+SOC single point with band energies (16 atoms, 3×3×3 k-mesh, with a search for the band edges over many further k-points): 12 s on 16 vCPUs (Intel Xeon).", "Together these used 6.7 vCPU-minutes."]}}